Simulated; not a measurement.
{"formula": "K3AsBr6", "space_group": "P2_1/c", "property": "electric field gradients and quadrupole couplings", "method": {"name": "r²SCAN+rVV10", "program": "dft", "known_error": "In our tests on 74 crystals, 83 quadrupole couplings of various elements lay typically 10% from the measured ones, and within 25% four times in five, though small ones can be far off."}, "notes": ["The gradients are for atoms at rest. Vzz is the tensor's principal value of largest size. A coupling is the size of eQVzz/h, for the isotope's tabulated quadrupole moment Q (Stone, IAEA, INDC(NDS)-0833, 2021). A site's number counts its element's sites in the structure's order.", "The remaining notes are on the crystal's structure and ground state.", "The gap of a halide in r²SCAN+rVV10 is typically 25 to 35% too narrow, by our tests."], "caution": "Some of these results are doubtful; see the notes after them.", "structure": {"cell": {"a": 7.399, "b": 8.17, "c": 13.091, "beta": 123.69}, "sites": [["K", "2a", 0, 0, 0], ["K", "4e", 0.2136, 0.095, 0.7524], ["As", "2d", 0.5, 0, 0.5], ["Br", "4e", 0.1452, 0.1635, 0.4437], ["Br", "4e", 0.2837, 0.717, 0.4354], ["Br", "4e", 0.401, 0.0403, 0.2734]], "relaxed_in": "r²SCAN+rVV10", "starting_structure": "a calculated one from the Alexandria database"}, "values": {"sites": {"K1": {"Vzz_1e21_V_per_m2": 0.57, "asymmetry": 0.21, "isotope": "39K", "quadrupole_coupling_size_MHz": 0.832, "highest_NQR_line_MHz": 0.419}, "K2": {"Vzz_1e21_V_per_m2": -1.0, "asymmetry": 0.82, "isotope": "39K", "quadrupole_coupling_size_MHz": 1.46, "highest_NQR_line_MHz": 0.805}, "As": {"Vzz_1e21_V_per_m2": 1.11, "asymmetry": 0.07, "isotope": "75As", "quadrupole_coupling_size_MHz": 8.35, "highest_NQR_line_MHz": 4.18}, "Br1": {"Vzz_1e21_V_per_m2": 29.1, "asymmetry": 0.02, "Vzz_axis": "towards a neighbouring As", "isotope": "79Br", "quadrupole_coupling_size_MHz": 217, "highest_NQR_line_MHz": 108}, "Br2": {"Vzz_1e21_V_per_m2": 30.4, "asymmetry": 0.12, "Vzz_axis": "towards a neighbouring As", "isotope": "79Br", "quadrupole_coupling_size_MHz": 227, "highest_NQR_line_MHz": 114}, "Br3": {"Vzz_1e21_V_per_m2": 29.6, "asymmetry": 0.13, "Vzz_axis": "towards a neighbouring As", "isotope": "79Br", "quadrupole_coupling_size_MHz": 221, "highest_NQR_line_MHz": 111}}}, "ground_state": {"method": "r²SCAN+rVV10", "program": "dft", "energy_above_hull_meV_per_atom": 23, "magnetic_order": "none"}, "notes_on_the_results": {"notes": ["By Löwdin's projections, Br1's p orbital along the axis of Vzz holds 1.63 electrons, and the two across it 1.94 each on average; Br2's p orbital along the axis of Vzz holds 1.63 electrons, and the two across it 1.94 each on average; Br3's p orbital along the axis of Vzz holds 1.63 electrons, and the two across it 1.94 each on average. These counts move charge from anions to cations, so they compare only between sites with like neighbours, and to about 0.03 electron. In our tests such counts followed large changes of a gradient, but not always those of about 10%.", "Where the asymmetry is near 1, Vzz's sign and axis say little.", "The remaining notes are on the crystal's structure and ground state.", "Learned potentials relaxed some other structures of this formula and put them higher, and DFT didn't calculate them, so one may still be lower."]}, "run_times": {"this_property": ["r²SCAN+rVV10 single point with electric field gradients (20 atoms, 60 k-points): 19 s on 16 vCPUs (Intel Xeon).", "r²SCAN+rVV10 single point (20 atoms, 60 k-points): 23 s on 16 vCPUs (Intel Xeon).", "Together these used 11 vCPU-minutes."]}}